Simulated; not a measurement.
{"formula": "Ca8Sn2Bi", "space_group": "C2/m", "property": "electric field gradients and quadrupole couplings", "method": {"name": "r²SCAN", "program": "dft", "known_error": "In our tests on 74 crystals, none a known magnet or with a U, 83 quadrupole couplings lay typically 10% from the measured ones, but small ones can be far off, and in four salts with nearly degenerate d orbitals Fe's Mössbauer splittings were mostly 1.6 to 3 times too large."}, "notes": ["The gradients are for atoms at rest. Vzz is the tensor's principal value of largest size. A coupling is the size of eQVzz/h, for the isotope's tabulated quadrupole moment Q (Stone, IAEA, INDC(NDS)-0833, 2021, and for Bi arXiv:2503.19488). A site's number counts its element's sites in the structure's order. The gradients are calculated with harder PAW data than usual, which can change the gradients at elements other than Bi by about a tenth.", "Spin–orbit coupling is left out, which can move the gradients at and beside Sn and Bi. In our tests it moved some heavy elements' by next to nothing, and Bi's in Bi₂Se₃ by over half.", "The gradients are those of the magnetic state, whose order, uneven filling of the orbitals or slight distortion can give a site a gradient or an asymmetry that the structure's symmetry forbids. Where it makes a site's atoms differ, the largest is given. An NQR line leaves out the hyperfine field of that order, which would split it."], "caution": "Some of these results are doubtful; see the notes after them.", "structure": {"cell": {"a": 20.944, "b": 5.1, "c": 7.362, "beta": 102.99}, "sites": [["Ca", "4i", 0.0958, 0, 0.452], ["Ca", "4i", 0.1629, 0, 0.989], ["Ca", "4i", 0.2767, 0, 0.6725], ["Ca", "4i", 0.4653, 0, 0.2194], ["Sn", "4i", 0.3172, 0, 0.2687], ["Bi", "2a", 0, 0, 0]], "relaxed_in": "r²SCAN", "starting_structure": "a calculated one from the Alexandria database"}, "values": {"sites": {"Ca1": {"Vzz_1e21_V_per_m2": -0.97, "asymmetry": 0.9, "isotope": "43Ca", "quadrupole_coupling_size_MHz": 0.96, "highest_NQR_line_MHz": 0.188}, "Ca2": {"Vzz_1e21_V_per_m2": -0.28, "asymmetry": 0.51, "isotope": "43Ca", "quadrupole_coupling_size_MHz": 0.276, "highest_NQR_line_MHz": 0.058}, "Ca3": {"Vzz_1e21_V_per_m2": 2.07, "asymmetry": 0.29, "isotope": "43Ca", "quadrupole_coupling_size_MHz": 2.04, "highest_NQR_line_MHz": 0.434}, "Ca4": {"Vzz_1e21_V_per_m2": 1.22, "asymmetry": 0.94, "isotope": "43Ca", "quadrupole_coupling_size_MHz": 1.21, "highest_NQR_line_MHz": 0.234}, "Sn": {"Vzz_1e21_V_per_m2": 7.11, "asymmetry": 0.4}, "Bi": {"Vzz_1e21_V_per_m2": -25.7, "asymmetry": 0.56, "Vzz_axis": "along b", "isotope": "209Bi", "quadrupole_coupling_size_MHz": 262, "highest_NQR_line_MHz": 42.5}}}, "ground_state": {"method": "r²SCAN", "program": "dft", "energy_above_hull_meV_per_atom": 98, "magnetic_order": "antiferromagnetic"}, "notes_on_the_results": {"notes": ["By Löwdin's projections, Bi's p orbital along the axis of Vzz holds 1.46 electrons, and the two across it 1.38 each on average. These counts move charge from anions to cations, so they compare only between sites with like neighbours, and to about 0.03 electron. In our tests an imbalance of under 0.2 electron followed the gradient poorly.", "At Ca1, Ca2, Ca3, Ca4 and Sn, a coarser mesh of k-points may change the gradient by up to a quarter, or by 0.04 × 10²¹ V/m² where it is small.", "Where the asymmetry is near 1, Vzz's sign and axis say little.", "The remaining notes are on the crystal's structure and ground state.", "Only some starts reach its moments, and DFT often gives such a metal moments that the real one lacks, so this one's may not be real."]}, "run_times": {"this_property": ["r²SCAN single point with electric field gradients (22 atoms, 300 k-points, spin-polarised, 800 eV cutoff): 7.0 min on 32 vCPUs (Intel Xeon).", "r²SCAN single point with electric field gradients (22 atoms, 120 k-points, spin-polarised, 800 eV cutoff): 4.9 min on 16 vCPUs (AMD EPYC).", "r²SCAN single point (22 atoms, 144 k-points, spin-polarised): 2.8 min on 16 vCPUs (AMD EPYC).", "Together these used 5.8 vCPU-hours."]}}